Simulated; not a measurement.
{"formula": "Hf3Co7Ni2", "space_group": "R-3m", "property": "electric field gradients and quadrupole couplings", "method": {"name": "r²SCAN", "program": "our DFT code", "known_error": "In our tests on 74 crystals, none a known magnet or with a U, 83 quadrupole couplings lay typically 10% from the measured ones, but small ones can be far off, and in four salts with nearly degenerate d orbitals Fe's Mössbauer splittings were mostly 1.6 to 3 times too large."}, "notes": ["The gradients are for atoms at rest. Vzz is the tensor's principal value of largest size. A coupling is the size of eQVzz/h, for the isotope's tabulated quadrupole moment Q (Stone, IAEA, INDC(NDS)-0833, 2021). A site's number counts its element's sites in the structure's order.", "Spin–orbit coupling is left out, which can move the gradients at and beside Hf. In our tests it moved some heavy elements' by next to nothing, and Bi's in Bi₂Se₃ by over half.", "The gradient at Ni is less sure than the known error says. In our repeats of gradients over 0.3 × 10²¹ V/m² that passed our other checks, our DFT code's and VASP's sizes differed by over a quarter at 17 of 48 sites of Ni and 12 of 44 of Ir, against 4% of all others.", "The gradients are those of the magnetic state, whose order, uneven filling of the orbitals or slight distortion can give a site a gradient or an asymmetry that the structure's symmetry forbids. Where it makes a site's atoms differ, the largest is given. An NQR line leaves out the hyperfine field of that order, which would split it.", "The remaining notes are on the crystal's structure and ground state.", "r²SCAN puts the magnetic metals Cr, Fe and Co too low in energy beside many of their compounds, so one that has been made can seem unstable, most of all where that element is among its competing phases.", "r²SCAN can give a metal moments that are too large, or that the real one lacks, and can choose the wrong order."], "caution": "Some of these results are doubtful; see the notes after them.", "structure": {"cell": {"a": 4.716, "c": 24.407}, "sites": [["Hf", "3a", 0, 0, 0], ["Hf", "6c", 0, 0, 0.1374], ["Co", "3b", 0, 0, 0.5], ["Co", "18h", 0.1664, 0.8336, 0.2512], ["Ni", "6c", 0, 0, 0.3333]], "relaxed_in": "r²SCAN", "starting_structure": "a calculated one from the Alexandria database"}, "values": {"sites": {"Hf1": {"Vzz_1e21_V_per_m2": 15.3, "asymmetry": 0.0, "isotope": "177Hf", "quadrupole_coupling_size_MHz": 1249, "highest_NQR_line_MHz": 268}, "Hf2": {"Vzz_1e21_V_per_m2": 3.72, "asymmetry": 0.0, "isotope": "177Hf", "quadrupole_coupling_size_MHz": 303, "highest_NQR_line_MHz": 64.9}, "Co1": {"Vzz_1e21_V_per_m2": -2.14, "asymmetry": 0.0, "Vzz_axis": "along c", "isotope": "59Co", "quadrupole_coupling_size_MHz": 21.7, "highest_NQR_line_MHz": 4.65}, "Co2": {"Vzz_1e21_V_per_m2": -1.66, "asymmetry": 0.4, "Vzz_axis": "along its bonds to Co and Ni", "isotope": "59Co", "quadrupole_coupling_size_MHz": 16.9, "highest_NQR_line_MHz": 3.56}, "Ni": {"Vzz_1e21_V_per_m2": -0.51, "asymmetry": 0.0, "isotope": "61Ni", "quadrupole_coupling_size_MHz": 1.98, "highest_NQR_line_MHz": 0.989}}}, "ground_state": {"method": "r²SCAN", "program": "our DFT code", "energy_above_hull_meV_per_atom": 49, "magnetic_order": "ferromagnetic"}, "notes_on_the_results": {"notes": ["By Löwdin's projections, Co1's d orbitals hold 7.82 electrons, and dxy + dx²−y² − (dxz + dyz)/2 − dz² is +0.11, with z along the axis of Vzz; Co2's d orbitals hold 7.79 electrons, and dxy + dx²−y² − (dxz + dyz)/2 − dz² is +0.04, with z along the axis of Vzz. These counts move charge from anions to cations, so they compare only between sites with like neighbours, and to about 0.03 electron. A positive imbalance makes Vzz more positive, but uneven p orbitals, which aren't counted, often outweigh it.", "At Hf1, Hf2 and Ni, a coarser mesh of k-points may change the gradient by up to a quarter, or by 0.04 × 10²¹ V/m² where it is small."]}, "run_times": {"this_property": ["Our DFT code, r²SCAN single point with electric field gradients, 2 runs (12 atoms, spin-polarised): 43 s (578 k-points) and 80 s (1,323 k-points) on 16 vCPUs (AMD EPYC).", "Our DFT code, r²SCAN single point (12 atoms, 578 k-points, spin-polarised): 57 s on 16 vCPUs (AMD EPYC).", "Together these used 48 vCPU-minutes."]}}